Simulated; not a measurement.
{"formula": "CaCr2(PO4)2", "space_group": "P-1", "property": "magnetic ground state among collinear orders", "method": {"name": "r²SCAN+U (U = 1 eV on Cr)", "program": "dft", "known_error": "On oxides and halides with a U in our tests, it told rightly whether a magnet has a net moment or is an antiferromagnet in 158 of 184, missed measured ordered moments by 0.3 μB on average, and gave an order to 10 of 11 that really have none. Its competing phases and elements may have used one too. Put on one zero, their energies agreed within 0.13 meV per atom in nine of ten, but about one magnetic run in fifty ended in another state."}, "notes": ["The moments are spins alone, and a site's is that within a sphere whose radius is about 0.4 of its atom's shortest bond.", "A label such as Cr2 counts that element's sites, in the structure's order.", "In our tests on oxides, the gap in r²SCAN with a U missed measured ones by 0.5 eV on average, and was about as often too wide as too narrow.", "With a U, an order of the d orbitals can distort a crystal far more than it really does."], "caution": "Some of these results are doubtful; see the notes after them.", "structure": {"cell": {"a": 5, "b": 9.129, "c": 14.685, "alpha": 90.59, "beta": 97.26, "gamma": 105.33}, "sites": [["Ca", "2i", 0.1692, 0.3379, 0.1369], ["Ca", "2i", 0.277, 0.8296, 0.6355], ["Cr", "1a", 0, 0, 0], ["Cr", "1g", 0, 0.5, 0.5], ["Cr", "2i", 0.3904, 0.2316, 0.5354], ["Cr", "2i", 0.3942, 0.7388, 0.0394], ["Cr", "2i", 0.4268, 0.7438, 0.2441], ["P", "2i", 0.1287, 0.9224, 0.3925], ["P", "2i", 0.2054, 0.4381, 0.8904], ["P", "2i", 0.3985, 0.4372, 0.3657], ["P", "2i", 0.4262, 0.9302, 0.8682], ["O", "2i", 0.0227, 0.5591, 0.1876], ["O", "2i", 0.0939, 0.3372, 0.9678], ["O", "2i", 0.1021, 0.3948, 0.3941], ["O", "2i", 0.1661, 0.8145, 0.4698], ["O", "2i", 0.187, 0.0814, 0.6238], ["O", "2i", 0.2388, 0.8819, 0.3062], ["O", "2i", 0.24, 0.8385, 0.7875], ["O", "2i", 0.2623, 0.8915, 0.9535], ["O", "2i", 0.2896, 0.0899, 0.4217], ["O", "2i", 0.2899, 0.1061, 0.1065], ["O", "2i", 0.3418, 0.6042, 0.9269], ["O", "2i", 0.4052, 0.6057, 0.552], ["O", "2i", 0.4141, 0.3475, 0.2811], ["O", "2i", 0.4539, 0.3845, 0.8584], ["O", "2i", 0.4824, 0.1031, 0.8564], ["O", "2i", 0.497, 0.6116, 0.3563]], "relaxed_in": "r²SCAN+U (U = 1 eV on Cr)", "starting_structure": "a calculated one from the Materials Project"}, "values": {"magnetic_order": "antiferromagnetic", "kind_of_order_is_decided_in_this_method": true, "net_moment_μB_per_formula_unit": 0.0, "site_moments_μB": {"Cr2": [3.08, -3.08], "Cr1": [3.08, -3.08], "Cr5": [3.14, -3.14], "Cr4": [3.06, -3.06], "Cr3": [3.12, -3.12]}, "list_of_orders": [{"order": "the ground state's order (spins opposed in all of the Cr–Cr pairs at 3.12 Å, none at 3.45 Å, all at 3.49 Å, half at 4.85 Å and 5/6 at 4.90 Å)", "energy_meV_per_magnetic_atom": -26}, {"order": "spins opposed in all of the Cr–Cr pairs at 3.12 Å, all at 3.45 Å, all at 3.49 Å, all at 4.85 Å and 1/3 at 4.90 Å", "energy_meV_per_magnetic_atom": -23}, {"order": "spins opposed in all of the Cr–Cr pairs at 3.12 Å, all at 3.45 Å, all at 3.49 Å, none at 4.85 Å and none at 4.90 Å", "energy_meV_per_magnetic_atom": -23}, {"order": "spins opposed in half of the Cr–Cr pairs at 3.12 Å, all at 3.45 Å, all at 3.49 Å, none at 4.85 Å and 1/3 at 4.90 Å", "energy_meV_per_magnetic_atom": -18.4}, {"order": "parallel spins", "energy_meV_per_magnetic_atom": 0}]}, "ground_state": {"method": "r²SCAN+U", "program": "dft", "energy_above_hull_meV_per_atom": 41}, "notes_on_the_results": {"notes": ["By their coarse meshes of k-points, the list's energies can be several meV off.", "The crystal's relaxation began in space group C2/c with 52 atoms in the primitive cell, and didn't keep that symmetry.", "Spins are opposed in all of the Cr4–Cr5 pairs at 2.99 Å and in all of the Cr3–Cr5 pairs at 3.24 Å.", "This is the lowest state found from 41 collinear starts. The list's distances and energies, per Cr, are from rougher runs with fewer k-points, on the structure to which parallel spins first relaxed. With the two compared states relaxed and with the full k-points, this state lies 31 meV per Cr below parallel spins. The list leaves out further states, from −17.9 up.", "Parallel spins gain 16.5 meV per Cr by a distortion that changes the crystal's symmetry, to which an opposed order led, and the comparison allows for that.", "The electrons with a U may settle in several states, and this is the lowest that a search found in this cell. The orbitals with a U have less symmetry than the starting structure, and the atoms were free to follow."]}}